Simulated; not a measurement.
{"formula": "LaMnCuGe2", "space_group": "I-4m2", "property": "relaxed structure and formation energy", "method": {"name": "r²SCAN", "program": "dft", "known_error": "On magnetic metals in our tests, it missed measured formation enthalpies by 0.08 eV per atom and volumes by 2% on average. Its competing phases and elements may have used any of our builds. Put on one zero, their energies agreed within 0.13 meV per atom in nine of ten, but about one magnetic run in fifty ended in another state."}, "notes": ["A learned potential took the relaxation's first steps, and DFT finished it. No distortion of lower symmetry was looked for, except any that an order of spins or orbitals brings, so the crystal may be unstable against one.", "The hull is built from a list of measured and predicted phases of these elements, in the same method. Most of those were relaxed by a learned potential and then loosely by DFT, which in a few left the potential's cell as it was.", "In our tests the cohesive energies of 22 transition metals missed by 0.4 eV per atom on average, and a compound carries its elements' errors in proportion.", "The states at the Fermi level are averaged over about 0.1 eV.", "The formation energy is relative to double hcp La, antiferromagnetic δ-Mn (lower in r²SCAN than its usual form), fcc Cu and diamond Ge.", "Our list of phases has no other structure of this formula, so none was compared.", "The relaxed crystal is itself among the listed phases, one from the Materials Project.", "r²SCAN can give a metal moments that are too large, or that the real one lacks, and can choose the wrong order."], "values": {"formation_energy_eV_per_atom": -0.607, "energy_above_hull_meV_per_atom": 20, "cohesive_energy_eV_per_atom": 4.37, "band_gap_eV": 0.0, "states_at_fermi_level_per_eV_per_atom": 0.39, "unenhanced_sommerfeld_coefficient_mJ_per_K2_per_mol_of_atoms": 0.92, "density_g_per_cm3": 7.06, "volume_Å3_per_atom": 18.94, "magnetic_order": "ferromagnetic", "kind_of_order_is_decided_in_this_method": true, "net_moment_μB_per_formula_unit": 4.02, "dimensions_of_bonding": 3, "is_polar": false, "nearest_neighbours_Å": {"Cu–Ge": 2.51, "Mn–Ge": 2.51, "La–Ge": 3.26}, "neighbours": {"La": "8 Ge at 3.26 Å, 4 Mn at 3.39 Å and 4 Cu at 3.39 Å", "Mn": "4 Ge at 2.51 Å, 4 Cu at 2.99 Å and 4 La at 3.39 Å", "Cu": "4 Ge at 2.51 Å, 4 Mn at 2.99 Å and 4 La at 3.39 Å", "Ge": "2 Mn at 2.51 Å, 2 Cu at 2.51 Å, 1 Ge at 2.58 Å and 4 La at 3.26 Å"}, "lowest_mixture_of_other_formulas": [{"formula": "LaCu2Ge2", "space_group": "I4/mmm", "share_of_atoms": 0.5, "formation_energy_eV_per_atom": -0.601, "structure_is_from": "the Materials Project"}, {"formula": "LaMn2Ge2", "space_group": "I4/mmm", "share_of_atoms": 0.5, "formation_energy_eV_per_atom": -0.653, "structure_is_from": "the Materials Project"}], "energy_above_that_mixture_meV_per_atom": 20}, "structure": {"cell": {"a": 4.232, "c": 10.58}, "sites": [["La", "2a", 0, 0, 0], ["Mn", "2c", 0, 0.5, 0.25], ["Cu", "2d", 0, 0.5, 0.75], ["Ge", "4e", 0, 0, 0.378]], "relaxed_in": "r²SCAN", "before_relaxation": {"source": "a calculated one from the Materials Project", "space_group": "I-4m2", "cell": {"a": 4.219, "c": 10.62}, "sites": [["La", "2a", 0, 0, 0], ["Mn", "2c", 0, 0.5, 0.25], ["Cu", "2d", 0, 0.5, 0.75], ["Ge", "4e", 0, 0, 0.3771]]}}, "run_times": {"relaxation_and_ground_state": ["The learned potential PET-OMat, first guess at the structure, which DFT may not use (5 atoms): 10 s on 4 vCPUs (AMD EPYC).", "r²SCAN single point, 6 runs (spin-polarised): from 8 s (5 atoms, 128 k-points) to 35 s (10 atoms, 256 k-points, light settings) on 4 vCPUs (AMD EPYC), summing to 1.9 min.", "r²SCAN single point, 4 runs (spin-polarised): from 20 s (10 atoms, 560 k-points) to 49 s (20 atoms, 288 k-points) on 16 vCPUs (AMD EPYC), summing to 1.9 min.", "r²SCAN relaxation (5 atoms, 400 k-points, spin-polarised, 6 steps): 23 s on 4 vCPUs (AMD EPYC).", "r²SCAN relaxation, 2 runs (spin-polarised): 20 s (10 atoms, 200 k-points, 5 steps) and 31 s (20 atoms, 98 k-points, 4 steps) on 16 vCPUs (AMD EPYC).", "r²SCAN single point with band energies (5 atoms, 972 k-points, bands at 210 k-points, spin-polarised): 20 s on 16 vCPUs (AMD EPYC).", "Together these used 59 vCPU-minutes."]}}